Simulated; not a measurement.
{"formula": "Na2UF6", "space_group": "P-3", "property": "magnetic ground state among collinear orders", "method": {"name": "r²SCAN+U (U = 1 eV on uranium)", "program": "dft", "known_error": "On oxides and halides of Ce and uranium we have tested it on only two measured magnets, which are too few to give its error."}, "notes": ["The moments are spins alone, and a site's is that within a sphere whose radius is about 0.4 of its atom's shortest bond.", "The values with spin–orbit coupling rest on a further run, with no atom moved and the spins started along c. All the others leave it out.", "The moments on uranium are the spins alone, without the orbital moment, which opposes the spin and is usually as large or larger. The real moments on uranium, and their order, may be quite different, or they may vanish.", "In our tests on UO₂, CeO₂ and CeF₃, the gap in r²SCAN+U was about 1 to 3 eV too narrow (against the measured gaps in Chen and Kaltsoyannis, J. Phys. Chem. C 126, 11426, 2022; Lukens et al., Chemical Science, 2023; and Itoh et al., Journal of Luminescence, 2009).", "With spin–orbit coupling a gap in r²SCAN+U is usually too narrow, so it needn't be nearer the real one than the gap without."], "caution": "Some of these results are doubtful; see the notes after them.", "values": {"magnetic_order": "antiferromagnetic", "kind_of_order_is_decided_in_this_method": false, "net_moment_μB_per_formula_unit": 0.0, "site_moments_μB": {"U": [1.68, -1.68]}, "with_spin_orbit": {"sizes_of_spin_moments_μB": {"U": 1.59}}, "without_it_on_the_same_k_points": {"sizes_of_spin_moments_μB": {"U": 1.68}}, "list_of_orders": [{"order": "spins opposed in all of the U–U pairs at 4.07 Å and none at 6.21 Å", "energy_meV_per_magnetic_atom": -0.2}, {"order": "the ground state's order (spins opposed in all of the U–U pairs at 4.07 Å and all at 6.21 Å)", "energy_meV_per_magnetic_atom": -0.2}, {"order": "spins opposed in 2/3 of the U–U pairs at 4.07 Å and 2/3 at 6.21 Å", "energy_meV_per_magnetic_atom": -0.1}, {"order": "spins opposed in 2/3 of the U–U pairs at 4.07 Å and 1/3 at 6.21 Å", "energy_meV_per_magnetic_atom": -0.1}, {"order": "parallel spins", "energy_meV_per_magnetic_atom": 0}]}, "structure": {"cell": {"a": 6.085, "c": 7.165}, "sites": [["Na", "1a", 0, 0, 0], ["Na", "1b", 0, 0, 0.5], ["Na", "2d", "1/3", "2/3", 0.1255], ["U", "2d", "1/3", "2/3", 0.6428], ["F", "6g", 0.0841, 0.3917, 0.393], ["F", "6g", 0.0925, 0.384, 0.8559]], "relaxed_in": "r²SCAN+U (U = 1 eV on uranium)", "starting_structure": "a measured one from the Crystallography Open Database"}, "ground_state": {"method": "r²SCAN+U", "program": "dft", "energy_above_hull_meV_per_atom": 0}, "notes_on_the_results": {"notes": ["By their coarse meshes of k-points, the list's energies can be several meV off.", "The lowest orders that were compared lie within 1 meV per magnetic atom of each other, so in this method the crystal would order only below about 10 K, if at all, unless other pairs of spins couple more strongly.", "The crystal's relaxation began in space group P3 with 18 atoms in the primitive cell, and ended within 0.03 Å of the higher symmetry of space group P-3.", "The magnetic order is undecided, since the lowest states are too close to rank with confidence. One of them has a net moment of 2.0 μB per formula unit, and the values are for another. Spins are opposed in all of the U–U pairs at 4.07 Å. The spins form alternating (001) layers, 2.0 to 5.1 Å apart.", "This is the lowest state found from nine collinear starts. The list's distances and energies, per U, are from rougher runs with fewer k-points, on the structure relaxed from parallel spins. With the two compared states relaxed and with the full k-points, this state lies 0.2 meV per U below parallel spins. The gap depends on the order: in r²SCAN+U and on the same k-points, another state, with a net moment of 2.0 μB per formula unit, has a gap that is 0.14 eV narrower. The list leaves out further states, from 0.0 up.", "The electrons with a U may settle in several states, and this is the lowest that a search found in this cell."]}}